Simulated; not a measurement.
{"formula": "V0.25Nb0.75B2", "space_group": "P6/mmm", "property": "random alloy", "of": {"alloy": "V1-xNbxB2", "x": 0.75}, "method": {"name": "r²SCAN on a special quasirandom cell of 60 atoms, at 0 K and without the entropy of mixing", "program": "The DFT code, and icet 4.0 for the arrangement", "known_error": "We have no test on such alloys, and in our tests on eight alloys of two metals, the mixing energy missed the measured or fitted one by 17 meV per atom on average, and by 48 in Cu–Au."}, "notes": ["Neither end member was found to have moments, and the cell was calculated without spin.", "The distances are means over each shared site's 12 nearest atoms.", "The formation energy is relative to bcc Nb, bcc V and α-rhombohedral B."], "values": {"mixing_energy_meV_per_atom": 21.7, "interaction_parameter_eV_per_shared_site": 0.347, "formation_energy_eV_per_atom": -0.737, "density_g_per_cm3": 6.46, "volume_Å3_per_atom": 8.91, "volume_above_vegards_law_percent": 0.7, "mean_nearest_neighbour_distances_Å": {"V–B": 2.39, "Nb–B": 2.42}}, "structure": {"cell": {"a": 3.077, "c": 3.26}, "sites": [[{"V": 0.25, "Nb": 0.75}, "1a", 0, 0, 0], ["B", "2d", "1/3", "2/3", 0.5]], "relaxed_in": "r²SCAN", "starting_structure": "one between the relaxed VB2 and NbB2, both begun in the structure of VB2, which is a measured one from the Crystallography Open Database"}, "ground_state": {"method": "r²SCAN", "program": "dft", "energy_above_hull_meV_per_atom": 25}, "notes_on_the_results": {"notes": ["Among measured and predicted phases the hull is of Nb5B12 (R-3m), V2B3 (Cmcm) and Nb2B3 (Cmcm), and lies 3 meV per atom below the end members in this structure, from which the mixing energy is taken.", "The mixing energy takes the end members on the cell's own k-points, and would be 21.5 meV per atom with them on their usual meshes. In our tests on small cells of metals, the k-points left errors of up to 4 meV per atom in the mixing energy.", "The structure is the supercell's average, in VB2's symmetry, and the atoms lie up to 0.07 Å from its sites. A learned potential took the relaxation's first steps, and DFT finished it."]}, "run_times": {"this_property": ["r²SCAN single point, 9 runs: from 3 s (3 atoms, 8×8×8 k-mesh, spin-polarised) to 17 s (3 atoms, 3,600 k-points) on 4 vCPUs, summing to 50 s.", "r²SCAN relaxation, 2 runs (3 atoms): 6 s (1,764 k-points, 6 steps) and 13 s (22×22×22 k-mesh, 5 steps) on 4 vCPUs (Intel Xeon).", "r²SCAN single point with band energies (3 atoms, 13×13×13 k-mesh, bands at 632 k-points): 5 s on 4 vCPUs (AMD EPYC).", "The learned potential PET-MAD, first guess at the structure, which DFT may not use (3 atoms): 20 s on 4 vCPUs (Intel Xeon).", "r²SCAN single point, 5 runs (3 atoms): from 4 s (11×11×11 k-mesh, light settings) to 28 s (3,600 k-points) on 4 vCPUs (AMD EPYC), summing to 47 s.", "r²SCAN single point (60 atoms, 180 k-points): 2.2 min on 16 vCPUs (AMD EPYC).", "r²SCAN relaxation, 2 runs (3 atoms): 6 s (1,584 k-points, 6 steps) and 12 s (8,820 k-points, 5 steps) on 4 vCPUs (AMD EPYC).", "r²SCAN relaxation (60 atoms, 96 k-points, 6 steps): 1.9 min on 16 vCPUs (AMD EPYC).", "r²SCAN single point with band energies (3 atoms, 2,028 k-points, bands at 540 k-points): 7 s on 4 vCPUs (AMD EPYC).", "The learned potential PET-MAD, relaxations of the shaken end members, with the choice of their supercell (60 atoms): 29 s on 4 vCPUs (Intel Xeon).", "icet and the learned potential PET-MAD, search for a special quasirandom structure, and its relaxation to start DFT from (60 atoms): 34 s on 4 vCPUs (AMD EPYC).", "Together these used 82 vCPU-minutes.", "Its runs, timed or not, include those on its pure end members."]}}